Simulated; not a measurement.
{"what": "The passage of one V atom through monolayer 1T-HfS₂ with two S vacancies, one in each face and as close as they can be.", "series": ["Metals through monolayer 1T-HfS₂ with two S vacancies, one in each face and as close as they can be (the metal changes)", "V through openings in monolayer 1T-HfS₂ (the opening changes)", "V through sheets with two chalcogen vacancies, one in each face and as close as they can be (the sheet changes)"], "method": "Plane-wave PAW DFT in our DFT code, with a smooth cutoff about 390 eV, Gaussian smearing of 0.01 eV, a dipole correction and a search for lower electronic states at each minimum and top. Structures, and every value that names no other method, are from r²SCAN+rVV10 on Γ alone, at its own lattice constant. The values of HSE06+rVV10, rev-vdW-DF2, RPBE are single points at those structures, and not their own minima or saddles. HSE06's rVV10 has our DFT code's own fitted damping. RPBE has no dispersion. Each value under energies includes the change that r²SCAN+rVV10 gave on a Γ-centred 3×3 k-mesh. The periodic cell is neutral, with one guest, and the sheet free-standing, with no substrate, metal film or field. Energies are static, with no zero-point or thermal terms, and with collinear spin and no spin–orbit coupling.", "search": "The learned potential PET-MAD-S 1.6 proposed the structures: it dropped the atom on up to ten spots of each face (or of one, where they're alike) and put it at 16 random places in the sheet, all within 3.4 Å of the defect's middle, and relaxed 15 ways through, of which 3 had their minima relaxed in DFT. The minima and tops given here were then relaxed in r²SCAN+rVV10, with every atom free and the cell fixed, the tops by a climbing elastic band. The atom was also dropped into the widest channel in r²SCAN+rVV10 itself. The path is the lowest over all those hops, which may be joined through copies by symmetry. Hops that looked far lower than the highest weren't climbed. No path was tried on which the atom stays behind in place of one of the sheet's, so a lower route may exist.", "lab_check": "The barriers are unchecked, as we found no measured one for a metal's passage through a known opening. Against related measurements, mostly on supported sheets or bulk crystals, r²SCAN+rVV10 missed two of our marks. Taking a top under the free atom's energy plus 0.3 eV as passable, it gave 4 of 5 reported outcomes (3 of them inferred with DFT's help), but not the only one that was blocked, Au at bilayer silica. For K on graphene it gave a binding 46% (0.46 eV) stronger, and a height just over 7% lower, than those on graphite, against marks of 25% and 7%. It met our marks on 6 bond lengths in graphene's holes (1.2% off on average; 4 are EXAFS fits of N-doped carbon powders) and on adatoms' sites and magnetism (5 of 6 right, but not Co's site).", "known_errors": "The search can miss a lower path or minimum. A second one, with other random starts and twice the effort, moved 5 of 58 random cases' barriers by over 0.1 eV: one down by 0.4 eV (53%), and four up by 8 to 14%. Another learned potential led DFT to a barrier over 0.1 eV lower in 2 of 27 (by 4 to 5%), and to such a deeper minimum in 1 of 28 (by 7% of its binding). Cells about twice as large moved 10 barriers by 0.05 eV on average (1.5% of their mean, but 45% of the smallest), and their binding energies by up to 7%, though the cases that depend most on the k-mesh weren't among them. In 4 cases VASP, on the same structures, differed by up to 0.02 eV in the barrier (at most 8%) and up to 0.13 eV in the binding energy (29% of that one).", "definitions": "A minimum counts if the guest has pulled none of the sheet's atoms from its place and lies within 4.2 Å of the defect's axis, or else only where no other was found. A landing is the lowest such one that an atom dropped from that side relaxed into, which can lie within the sheet, or at which the proposed paths stopped at over 1.9 Å from the middle on that side, if the way from there has the same top. A barrier is the path's top over that landing, so it leaves out the energy to get away again afterwards. The binding energy is the free atom's and the empty sheet's, less that of the deepest minimum that counts, which needn't lie on the path. A height is over the sheet's middle plane, as that lies about the atom. The solid metal is bcc V.", "empty_sheet": {"cell": "Hf16S30", "unstrained_lattice_constant_A": 3.633, "faces_are_alike": true, "widest_straight_channel_radius_to_the_nuclei_A": 2.2, "cell_moment_muB": {"r²SCAN+rVV10": 2.0, "HSE06+rVV10": 2.0, "rev-vdW-DF2": 2.0, "RPBE": 2.0}, "about_the_moments": "On the finer k-mesh r²SCAN+rVV10 gives the cell 1.78 μB, so these moments, and the splitting of any levels, come partly from the coarser one.", "highest_filled_and_lowest_empty_level_from_the_upper_vacuum_eV": {"r²SCAN+rVV10": [-5.05, -4.95], "HSE06+rVV10": [-5.07, -4.81]}, "about": "This is the lowest form that was found from starts near the plain cut. One whose atoms have hopped to other sites could be lower.", "largest_move_as_the_opening_relaxed_A": 0.38}, "free_atom_moment_muB": {"r²SCAN+rVV10": 5.0, "HSE06+rVV10": 5.0, "rev-vdW-DF2": 5.0, "RPBE": 5.0}, "energies": {"barrier_from_above_eV": {"r²SCAN+rVV10": 1.96, "HSE06+rVV10": 1.86, "rev-vdW-DF2": 1.5, "RPBE": 1.74}, "binding_energy_eV": {"r²SCAN+rVV10": 3.91, "HSE06+rVV10": 3.62, "rev-vdW-DF2": 4.03, "RPBE": 3.45}, "top_over_the_free_atom_eV": {"r²SCAN+rVV10": -1.95, "HSE06+rVV10": -1.76, "rev-vdW-DF2": -2.54, "RPBE": -1.71}, "deepest_minimum_over_the_solid_metal_eV": {"r²SCAN+rVV10": 1.0}, "top_over_the_solid_metal_eV": {"r²SCAN+rVV10": 2.96}, "deepest_minimum_over_an_adatom_on_the_perfect_sheet_eV": {"r²SCAN+rVV10": -0.6, "HSE06+rVV10": -0.66, "rev-vdW-DF2": -0.17, "RPBE": -0.22}, "top_over_an_adatom_on_the_perfect_sheet_eV": {"r²SCAN+rVV10": 1.36, "HSE06+rVV10": 1.2, "rev-vdW-DF2": 1.33, "RPBE": 1.52}}, "rates": {"about": "log₁₀ of the passages a second of an atom at the upper landing, by Arrhenius's law with an assumed, and not calculated, attempt frequency of 10¹³ per second. It leaves out getting away on the far side, and the atom's leaving by easier ways.", "at_100_C": {"r²SCAN+rVV10": -13.5, "HSE06+rVV10": -12.1, "rev-vdW-DF2": -7.3, "RPBE": -10.5, "spread_in_decades": 6.2}, "at_400_C": {"r²SCAN+rVV10": -1.7, "HSE06+rVV10": -0.9, "rev-vdW-DF2": 1.8, "RPBE": 0.0, "spread_in_decades": 3.4}}, "landing_from_above": {"height_A": 1.68, "nearest_neighbours_A": {"S": [2.38, 2.38], "Hf": [2.77, 2.77, 3.04]}, "guest_hirshfeld_moment_muB": 3.17, "guest_bader_charge_e": 0.22, "largest_move_of_a_sheet_atom_A": 0.21, "cell_moment_muB": {"r²SCAN+rVV10": 3.0, "HSE06+rVV10": 3.0, "rev-vdW-DF2": 3.0, "RPBE": 3.0}, "about_the_moments": "On the finer k-mesh r²SCAN+rVV10 gives the cell 5.0 μB, so these moments, and the splitting of any levels, come partly from the coarser one.", "highest_filled_and_lowest_empty_level_from_the_upper_vacuum_eV": {"r²SCAN+rVV10": [-4.91, -4.76], "HSE06+rVV10": [-4.96, -4.64]}}, "top_of_the_path": {"height_A": -0.01, "nearest_neighbours_A": {"S": [2.45, 2.52, 2.59], "Hf": [2.8, 2.94, 3.15]}, "guest_hirshfeld_moment_muB": 2.85, "guest_bader_charge_e": 0.78, "sheet_bonds_made": ["Hf–S from 4.19 to 2.89 Å"], "largest_move_of_a_sheet_atom_A": 1.19, "cell_moment_muB": {"r²SCAN+rVV10": 3.0, "HSE06+rVV10": 3.0, "rev-vdW-DF2": 3.0, "RPBE": 3.0}, "about_the_moments": "On the finer k-mesh r²SCAN+rVV10 gives the cell 4.6 μB, so these moments, and the splitting of any levels, come partly from the coarser one.", "highest_filled_and_lowest_empty_level_from_the_upper_vacuum_eV": {"r²SCAN+rVV10": [-5.08, -4.95], "HSE06+rVV10": [-5.12, -4.82]}, "energy_of_bending_the_sheet_alone_eV": 1.68}, "path": {"about": "From above to below, in r²SCAN+rVV10, without the finer mesh. Energies count from the landing from above, and the images' include the smearing's entropy.", "steps": [{"minimum_eV": 0.0, "height_A": 1.68, "nearest_neighbours_A": {"S": [2.38, 2.38], "Hf": [2.77, 2.77, 3.04]}}, {"hop": "climbed", "top_eV": 1.13, "images_height_A": [1.68, 1.84, 1.66, 1.68, 1.81, 1.89], "images_eV": [0.0, 0.91, 1.13, 0.79, 0.42, 0.15], "images_cell_moment_muB": [3.0, 3.0, 3.0, 3.0, 1.0, 1.0]}, {"minimum_eV": 0.15, "height_A": 1.89, "nearest_neighbours_A": {"S": [2.24, 2.26, 2.27], "Hf": [2.83, 2.84, 2.84]}}, {"hop": "a copy of another by symmetry", "images_height_A": [1.89, 1.57, 0.78, -0.01, 0.0, 0.07, -0.62, -1.06, -1.68], "images_eV": [0.15, 0.77, 1.11, 1.71, 1.68, 1.7, 1.13, 1.16, 0.0], "images_cell_moment_muB": [1.0, 1.0, 3.0, 3.0, 3.0, 3.0, 3.0, 5.0, 3.0]}, {"minimum_eV": 0.0, "height_A": -1.68, "nearest_neighbours_A": {"S": [2.38, 2.38], "Hf": [2.77, 2.77, 3.04]}}], "crosses_this_far_from_the_axis_A": 0.0, "higher_paths_tops_eV": [1.74]}, "structures": {"about": "Cartesian positions in Å, from r²SCAN+rVV10, of the guest and of 24 of the sheet's atoms about its way.", "cell": [[14.533, 0.0, 0.0], [-7.267, 12.586, 0.0], [0.0, 0.0, 17.0]], "empty": ["Hf -1.06 1.83 0.00", "Hf -2.77 4.80 0.00", "S -0.89 3.70 1.48", "S -2.76 2.62 -1.48", "Hf 2.77 -4.80 0.00", "Hf 1.06 -1.83 0.00", "S 2.75 -2.62 1.48", "S 0.89 -3.70 -1.48", "Hf 2.98 1.72 -0.24", "S 4.49 0.56 1.36", "S 2.60 -0.50 -1.38", "Hf 0.92 4.74 -0.04", "S 2.73 3.61 1.36", "S 0.87 2.50 -1.38", "Hf 4.57 -1.57 -0.05", "S 4.68 2.70 -1.57", "S -4.68 -2.70 1.57", "Hf -4.57 1.57 0.05", "S -2.60 0.50 1.38", "S -4.49 -0.56 -1.36", "Hf -0.92 -4.74 0.05", "Hf -2.97 -1.72 0.24", "S -0.87 -2.50 1.38", "S -2.73 -3.61 -1.36"], "landing_from_above": ["V -0.53 -0.31 1.70", "Hf -1.00 1.76 -0.07", "Hf -2.77 4.76 -0.03", "S -0.89 3.68 1.42", "S -2.79 2.61 -1.49", "Hf 2.74 -4.78 -0.03", "Hf 1.03 -1.75 -0.07", "S 2.74 -2.61 1.42", "S 0.86 -3.72 -1.49", "Hf 2.88 1.66 -0.17", "S 4.47 0.53 1.38", "S 2.65 -0.51 -1.45", "Hf 0.91 4.75 -0.05", "S 2.69 3.61 1.38", "S 0.88 2.55 -1.45", "Hf 4.57 -1.59 -0.05", "S 4.60 2.66 -1.49", "S -4.60 -2.66 1.58", "Hf -4.54 1.57 0.05", "S -2.73 0.60 1.51", "S -4.45 -0.56 -1.35", "Hf -0.91 -4.72 0.05", "Hf -2.85 -1.65 0.26", "S -0.84 -2.66 1.51", "S -2.71 -3.58 -1.35"], "top_of_the_path": ["V -0.18 -0.27 0.08", "Hf -1.32 2.26 -0.30", "Hf -2.84 4.95 -0.12", "S -0.96 3.82 1.46", "S -3.05 2.87 -1.81", "Hf 3.02 -4.94 -0.04", "Hf 1.31 -2.72 0.74", "S 3.30 -3.05 2.04", "S 1.03 -3.73 -1.45", "Hf 2.96 1.69 0.16", "S 4.61 0.57 1.64", "S 2.18 -0.71 -0.40", "Hf 0.90 4.79 0.02", "S 2.72 3.69 1.51", "S 0.91 2.21 -1.20", "Hf 4.54 -1.68 0.39", "S 4.53 2.60 -1.38", "S -4.56 -2.62 1.31", "Hf -4.62 1.68 -0.23", "S -2.46 0.55 0.97", "S -4.65 -0.48 -1.62", "Hf -0.96 -4.73 -0.28", "Hf -3.00 -1.65 -0.22", "S -1.03 -2.36 1.19", "S -2.76 -3.63 -1.69"]}, "run_times": ["relaxation with r²SCAN+rVV10 in our DFT code (3 atoms): 8 s on 8 vCPUs (AMD EPYC).", "starting structures, relaxed by the learned potential PET-MAD-S 1.6 (46 atoms): 45 s on 4 vCPUs (AMD EPYC).", "r²SCAN+rVV10 relaxations in our DFT code, with searches for lower electronic states, 21 runs (46 to 47 atoms): 155 to 1,114 s each on 16 vCPUs (AMD EPYC, Intel Xeon).", "a search for resting places and paths, by the learned potential PET-MAD-S 1.6 (47 atoms): 907 s on 8 vCPUs (AMD EPYC).", "r²SCAN+rVV10 climbing elastic band in our DFT code, with a search for lower electronic states at its top, 4 runs (47 atoms): 695 to 2,752 s each on 16 vCPUs (AMD EPYC, Intel Xeon).", "single points in our DFT code, with searches for lower electronic states, by r²SCAN+rVV10, rev-vdW-DF2, RPBE, 4 runs (1 to 47 atoms): 229 to 845 s each on 16 vCPUs (AMD EPYC, Intel Xeon).", "HSE06+rVV10 single point in our DFT code, started from r²SCAN+rVV10's, with searches for lower electronic states, 2 runs (47 atoms): 39 to 56 s each on one H100.", "single points in our DFT code, with searches for lower electronic states, by r²SCAN+rVV10 (46 atoms): 143 s on 16 vCPUs (AMD EPYC).", "HSE06+rVV10 single point in our DFT code, started from r²SCAN+rVV10's, with searches for lower electronic states, 2 runs (1 to 46 atoms): 19 to 40 s each on one H200.", "r²SCAN+rVV10 relaxation of the solid metal in our DFT code (1 atoms): 21 s on 8 vCPUs (AMD EPYC)."]}